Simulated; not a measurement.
{"material": "amorphous Sn₆₆Ga₃₄ oxide", "family": "amorphous oxide semiconductors", "design": {"base": "Sn", "second": "Ga", "second_percent": 34, "third": null, "third_percent": 0, "fourth": null, "fourth_percent": 0}, "nominal_atomic_percent": {"Ga": 12.01, "O": 64.66, "Sn": 23.32}, "method": "One cell of this glass, which learned potentials quenched from the melt and DFT then relaxed. One cell's values scatter about the glass's. Springs kept the hot anions from pairing. So fast a quench leaves more disorder than a real glass has, and the composition may really crystallise or unmix. VASP then calculated the cells in r²SCAN+rVV10 at one k-point, without spin. A cell counts as relaxed if no force is over 0.15 eV/Å. A learned potential proposes how the ions follow a strain or a field, and directions in which it slides are pinned. That can leave one cell's modulus a fifth too high. The moduli are Voigt's averages, an upper bound. Neighbours are counted within 1.32 times the cation's usual distance to its three nearest anions, and their means are over the cations. The mean bond length averages each kind of bond's median. The formation energy is from the elements' crystals and molecules, whose runs had their own cutoff and k-meshes, with no correction. The electrons' responses are plain r²SCAN's. ε∞ is from our DFT code, by perturbation theory on a 3×3×3 mesh, with the cells as VASP had relaxed them. The ions' part of κ is VASP's, with Born charges from a finite field at one k-point. The spectrum is VASP's, of independent electrons on a 3×3×3 mesh, with the empty bands raised by HSE06's shift. Tauc's line is fitted where α is 30,000 to 200,000 per cm, and no gap is given where it ends well below the cells' lowest transitions. The index is at 633 nm, from our DFT code's ε∞, with that spectrum's dispersion.", "check_against_measurements": {"summary": "Against measurements on dense films and bulk glasses of oxides and oxynitrides, this method's mean error, and its root-mean-square error in a change, were: density 1% low and 5% (45 cases); Young's modulus 18% low and 21% (29 cases); index 1% high and 3% (34 cases); dielectric constant κ 3% low and 37% (76 cases); Tauc gap 13% low and 23% (31 cases, and 1 with no value). Over amorphous materials of all sorts, they were 1% high and 2% for 50 bond lengths, and 1% high and 13% for 53 coordination numbers. No formation energy or thermal conductivity was compared. Those cases had ε∞ from VASP's finite field at one k-point, so the index and κ with our DFT code's ε∞ haven't been compared with measurements.", "properties": {"density": {"bar": "met", "least_change_taken_as_resolved": "12%"}, "Young's modulus": {"bar": "missed, with an error in a change of 21% (23% among films), against a bar of 11% and 64% for predicting no change", "least_change_taken_as_resolved": "26%"}, "refractive index": {"bar": "missed, with an error in a change of 4.1% among films, against a bar of 3.5% and 19% for predicting no change", "least_change_taken_as_resolved": "7%"}, "dielectric constant κ": {"bar": "missed, with an error in a change of 37% (45% among films), against a bar of 15% and 90% for predicting no change", "least_change_taken_as_resolved": "57%"}, "mean bond length": {"bar": "missed, with an error in a change of 2.7% among films, against a bar of 2% and 22% for predicting no change", "least_change_taken_as_resolved": "4%"}, "mean coordination number": {"bar": "missed, with an error in a change of 13% (15% among films), against a bar of 10% and 69% for predicting no change", "least_change_taken_as_resolved": "17%"}}}, "atoms_in_the_cell": {"Ga": 12, "O": 64, "Sn": 23}, "density_g_per_cm3": 6.227, "youngs_modulus_gpa": 129.194, "mean_coordination": 5.371, "mean_bond_length_angstrom": 2.023, "formation_energy_ev_per_atom": -1.801, "static_dielectric_constant": 14.026, "refractive_index": 2.092, "bulk_modulus_gpa": 111.095, "shear_modulus_gpa": 49.455, "electronic_dielectric_constant": 4.173, "hse06_gap_between_levels_at_gamma_ev": 2.559, "failures": [], "structure_from_the_learned_potential": {"cubic_cell_side_angstrom": 10.724, "positions_angstrom": {"Ga": [[9.686, 3.082, 8.935], [10.2, 5.851, 9.606], [9.986, 9.801, 7.579], [9.169, 7.772, 3.022], [6.099, 9.161, 2.646], [0.246, 10.598, 3.249], [1.629, 2.869, 3.482], [2.923, 5.608, 9.393], [2.096, 0.376, 7.149], [4.919, 6.899, 0.385], [5.587, 10.685, 10.452], [1.618, 4.091, 6.783]], "O": [[4.349, 1.249, 3.487], [2.087, 8.06, 5.614], [4.343, 2.835, 6.332], [10.668, 2.765, 2.419], [1.348, 2.831, 5.391], [10.352, 8.082, 7.194], [8.856, 8.802, 1.349], [8.915, 4.881, 8.649], [7.859, 0.897, 1.928], [6.061, 0.614, 7.19], [0.289, 0.416, 6.687], [1.104, 5.76, 6.24], [6.968, 7.586, 8.937], [7.486, 8.506, 3.685], [10.535, 0.215, 1.415], [0.274, 3.197, 7.642], [6.236, 8.088, 1.053], [1.091, 5.923, 8.824], [7.221, 5.589, 10.709], [2.851, 0.176, 0.361], [9.529, 0.939, 4.469], [7.173, 10.405, 9.442], [8.498, 6.259, 2.058], [4.268, 5.955, 5.653], [3.707, 8.26, 0.722], [9.305, 3.753, 5.129], [5.391, 10.64, 1.564], [10.543, 4.819, 0.311], [5.41, 8.675, 6.203], [5.066, 5.754, 1.844], [0.96, 4.747, 3.452], [3.514, 3.927, 3.59], [4.783, 9.559, 9.229], [3.091, 7.398, 8.635], [3.389, 0.052, 5.946], [6.914, 5.757, 6.699], [0.24, 7.005, 2.483], [6.186, 2.645, 4.587], [6.707, 5.2, 4.018], [8.326, 2.442, 10.138], [5.36, 1.647, 9.725], [2.672, 1.588, 8.527], [1.79, 9.599, 8.21], [2.804, 6.843, 3.46], [9.575, 6.588, 4.566], [8.225, 9.722, 6.749], [9.986, 9.207, 3.98], [4.433, 9.044, 3.456], [4.88, 5.797, 9.625], [1.253, 8.402, 0.015], [2.696, 5.776, 0.657], [9.908, 10.459, 9.263], [8.752, 2.035, 7.555], [6.501, 0.104, 4.251], [8.409, 3.636, 2.042], [0.11, 2.225, 10.28], [3.071, 4.465, 7.863], [5.656, 3.257, 1.673], [9.6, 7.559, 9.914], [6.218, 3.55, 8.309], [1.736, 9.319, 2.59], [1.712, 0.932, 3.532], [3.385, 3.548, 10.229], [2.463, 2.64, 1.67]], "Sn": [[4.985, 4.296, 4.921], [10.137, 4.768, 2.195], [4.272, 2.92, 8.423], [5.016, 1.056, 5.496], [10.279, 9.412, 0.096], [1.018, 6.526, 4.427], [9.374, 1.925, 1.123], [8.297, 10.078, 4.777], [6.834, 5.462, 8.676], [6.252, 1.644, 2.762], [8.255, 5.327, 5.377], [6.377, 9.274, 7.812], [2.043, 1.979, 10.509], [7.881, 7.496, 0.135], [4.019, 7.821, 5.038], [2.921, 9.137, 9.764], [3.223, 10.644, 2.524], [7.143, 1.637, 8.658], [6.908, 4.907, 1.959], [1.439, 7.472, 7.472], [2.069, 7.494, 1.696], [10.157, 2.174, 5.998], [3.749, 4.179, 1.571]]}}, "structure_relaxed_by_dft": {"cubic_cell_side_angstrom": 10.698, "positions_angstrom": {"Ga": [[9.651, 3.081, 8.917], [10.153, 5.84, 9.55], [9.97, 9.769, 7.565], [9.146, 7.76, 3.002], [6.083, 9.151, 2.637], [0.255, 10.574, 3.259], [1.649, 2.866, 3.488], [2.912, 5.58, 9.373], [2.093, 0.373, 7.109], [4.91, 6.904, 0.357], [5.58, 10.617, 10.448], [1.632, 4.079, 6.77]], "O": [[4.346, 1.274, 3.499], [2.056, 8.083, 5.603], [4.337, 2.819, 6.336], [10.662, 2.763, 2.407], [1.361, 2.812, 5.389], [10.303, 8.03, 7.191], [8.83, 8.799, 1.339], [8.862, 4.88, 8.578], [7.818, 0.894, 1.899], [6.057, 0.605, 7.177], [0.285, 0.404, 6.637], [1.119, 5.75, 6.216], [6.972, 7.545, 8.866], [7.467, 8.487, 3.672], [10.51, 0.223, 1.424], [0.266, 3.203, 7.622], [6.221, 8.123, 1.003], [1.087, 5.879, 8.796], [7.204, 5.577, 10.666], [2.832, 0.175, 0.356], [9.5, 0.944, 4.44], [7.173, 10.35, 9.438], [8.474, 6.255, 2.026], [4.207, 5.972, 5.666], [3.696, 8.257, 0.718], [9.297, 3.738, 5.085], [5.355, 10.629, 1.58], [10.44, 4.784, 0.287], [5.453, 8.616, 6.165], [5.061, 5.771, 1.828], [0.982, 4.746, 3.434], [3.54, 3.941, 3.614], [4.773, 9.511, 9.194], [3.077, 7.384, 8.619], [3.419, 0.002, 5.945], [6.791, 5.541, 6.627], [0.235, 6.991, 2.462], [6.202, 2.668, 4.598], [6.683, 5.211, 3.979], [8.294, 2.442, 10.128], [5.333, 1.603, 9.714], [2.657, 1.57, 8.508], [1.752, 9.578, 8.189], [2.807, 6.84, 3.455], [9.545, 6.553, 4.545], [8.205, 9.688, 6.738], [9.976, 9.169, 3.996], [4.417, 9.04, 3.455], [4.872, 5.785, 9.581], [1.244, 8.375, 0.007], [2.675, 5.759, 0.666], [9.876, 10.466, 9.24], [8.717, 2.021, 7.529], [6.498, 0.119, 4.247], [8.38, 3.622, 2.079], [0.11, 2.217, 10.255], [3.09, 4.445, 7.844], [5.641, 3.257, 1.654], [9.585, 7.559, 9.879], [6.196, 3.512, 8.343], [1.735, 9.305, 2.577], [1.728, 0.926, 3.552], [3.378, 3.542, 10.216], [2.495, 2.613, 1.689]], "Sn": [[5.002, 4.324, 4.978], [10.117, 4.76, 2.193], [4.259, 2.885, 8.423], [5.016, 1.064, 5.488], [10.261, 9.411, 0.094], [1.018, 6.525, 4.411], [9.347, 1.93, 1.135], [8.283, 10.052, 4.773], [6.788, 5.431, 8.638], [6.249, 1.675, 2.776], [8.219, 5.294, 5.338], [6.362, 9.247, 7.791], [2.036, 1.978, 10.498], [7.867, 7.487, 0.115], [3.991, 7.834, 5.036], [2.903, 9.127, 9.731], [3.227, 10.633, 2.522], [7.129, 1.616, 8.66], [6.892, 4.904, 1.93], [1.43, 7.443, 7.452], [2.07, 7.486, 1.691], [10.13, 2.169, 5.983], [3.748, 4.186, 1.598]]}}, "run_times": ["r²SCAN response to a field in our DFT code, 4 runs (99 to 102 atoms): 26 to 29 s each on one H100."]}